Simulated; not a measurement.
{"formula": "K2LiScF6", "space_group": "Fm-3m", "property": "band gap", "method": {"name": "HSE06, without phonons or spin–orbit coupling, but for the values that name the coupling", "program": "dft"}, "values": {"band_gap_eV": 9.48, "gap_type": "direct", "valence_top_at": "Γ", "conduction_bottom_at": "Γ", "least_direct_gap_eV": 9.48, "band_gap_with_spin_orbit_eV": 9.46}, "structure": {"cell": {"a": 8.115}, "sites": [["K", "8c", 0.25, 0.25, 0.25], ["Li", "4a", 0, 0, 0], ["Sc", "4b", 0.5, 0.5, 0.5], ["F", "24e", 0.2523, 0, 0]], "relaxed_in": "r²SCAN", "starting_structure": "a calculated one from the Materials Project"}, "ground_state": {"method": "r²SCAN", "program": "dft", "energy_above_hull_meV_per_atom": 0, "band_gap_eV": 7.67, "magnetic_order": "none"}, "notes_on_the_results": {"notes": ["The gap with spin–orbit coupling is HSE06's, less the 0.02 eV that the coupling takes from the gap in r²SCAN on this structure."], "on_the_method": {"known_error": "In our tests on 19 halides to which it gave over 6 eV, HSE06 was 2 eV narrower than the measured gap on average."}}, "run_times": {"this_property": ["HSE06 single point (10 atoms, 4×4×4 k-mesh): 4 s on 16 vCPUs (AMD EPYC).", "r²SCAN+SOC single point with band energies (10 atoms, 4×4×4 k-mesh, with a search for the band edges over many further k-points): 3 s on 16 vCPUs (AMD EPYC).", "Together these used 1.9 vCPU-minutes.", "Of these, the runs added for a study of the band edges with spin–orbit coupling (methods run: r²SCAN+SOC) used 48 vCPU-seconds.", "A calculation may also rest on runs that weren't added for it."]}}